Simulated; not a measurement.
{"formula": "Cu3Ag", "space_group": "Cmmm", "property": "orbital make-up of the electronic states", "method": {"name": "r²SCAN, with Löwdin's projections of the states", "program": "our DFT code", "known_error": "In our tests on 61 crystals, our DFT code and VASP agreed within 0.05 eV on a centre and 1 point on a share nine times in ten, but another choice of orbitals often changes a share by 10 to 60% of itself, and typically moves a centre by 0.1 eV, or by 0.3 for an early metal's d and 0.7 for a metal's p."}, "notes": ["Our DFT code projects the states on free atoms' orbitals, made orthogonal by Löwdin's method, and our own script averages over energy, so counts and shares are approximate.", "A shell's centre is the mean energy of the middle 80% of its filled states, over all its element's atoms, and its marks are the means around their 10% and 90% points. Its count includes its share of the bonds, so a formally empty shell has one too.", "Energies are from the Fermi level, and states are counted down to −12 eV. A shell may have gaps between its marks, so its centre is a mean and needn't be a level. Weight in a distant band can pull a mark far out, and the centre too.", "Densities of states are of both spins, and are converged to about 5%, except beside narrow peaks and in dips. Those at the Fermi level are averaged over about 0.1 eV, so beside a steep edge they take in its tail."], "caution": "Some of these results are doubtful; see the notes after them.", "structure": {"cell": {"a": 5.303, "b": 10.542, "c": 3.705}, "sites": [["Cu", "4e", 0.25, 0.25, 0], ["Cu", "4g", 0.2336, 0, 0], ["Cu", "4j", 0, 0.1198, 0.5], ["Ag", "4j", 0, 0.3709, 0.5]], "relaxed_in": "r²SCAN", "starting_structure": "a calculated one from the Open Quantum Materials Database"}, "values": {"filled_shells": {"Cu 3d": {"electrons_per_atom": 9.8, "centre_eV": -2.78, "lower_mark_eV": -4.3, "upper_mark_eV": -1.8}, "Ag 4d": {"electrons_per_atom": 9.8, "centre_eV": -5.38, "lower_mark_eV": -6.4, "upper_mark_eV": -3.0}}, "states_at_the_fermi_level_per_eV_per_atom": 0.28, "mean_states_per_eV_per_atom_in_ranges_from_the_fermi_level": {"−1.5 to 0 eV": 0.31, "−0.3 to 0 eV": 0.28, "0 to 0.3 eV": 0.27, "0 to 1.5 eV": 0.26}, "shares_at_the_fermi_level_percent": {"Cu 3d": 25, "Ag 4d": 5, "the rest": 70}, "states_at_the_fermi_level_per_eV_per_atom_of_its_element": {"Cu 3d": 0.091, "Ag 4d": 0.055}}, "ground_state": {"method": "r²SCAN", "program": "our DFT code", "energy_above_hull_meV_per_atom": 95, "magnetic_order": "none"}, "notes_on_the_results": {"notes": ["Within 1.5 eV of the Fermi level the density of states, per eV and atom and averaged over about 0.1 eV, is highest (0.45) at the lower end of that range. Within 1.5 eV of the Fermi level it is lowest (0.24) at +1.15 eV.", "The rest of the states lies in shells that aren't named, such as most elements' outer s, or in no orbital, as between the atoms. At the Fermi level it is so large that the named shells are a poor description. Most metals' empty p shells aren't projected on, so their neighbours' counts and shares take in part of that weight.", "The remaining notes are on the crystal's structure and ground state.", "Another structure of this formula, one from OQMD in space group P4/nmm, lies 38 meV per atom below the crystal."]}, "run_times": {"this_property": ["Our DFT code, r²SCAN single point with density of states (8 atoms, 640 k-points, 3,528-point k-mesh for the density of states): 26 s on 16 vCPUs (AMD EPYC)."]}}